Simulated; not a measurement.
{"material": "amorphous SiO₂/largely crystalline HfO₂ with an oxide layer of 50% Li and 50% Lu", "family": "dipole layers between amorphous silica and largely crystalline hafnia", "design": {"dopant": "Li", "codopant": "Lu", "share": 50}, "added_cations_1e14_per_cm2": {"Li": 3.63, "Lu": 3.63}, "method": "Learned potentials made this structure. NEP89 quenched the two films, and PET-MAD relaxed them, and then, with every mass set to 25 u, melted the middle of the stack at 5000 K, held it at 3200 K for 4.5 ps, cooled it to 1400 K in 9 ps and then to 100 K, and relaxed it. r²SCAN at 500 eV (PAW, Γ point, dipole correction) then relaxed it for up to 12 steps, towards 0.12 eV/Å. Atoms tagged 0 stayed where the potentials put them, and those tagged 2 moved as one body. The undoped stacks' and crystalline oxides' values were calculated beforehand in the DFT code, with the same PAW files. A threshold shift is the vacuum step of a blank, which is the same stack with a layer of HfO₂, less this stack's.", "check_against_measurements": "This method missed its check: for six elements, differences between mean shifts were 0.32 V off, where 0.25 was allowed and predicting no change gives 0.44. That supports a large change's direction, and not its size. The other quantities are unchecked. No measured shift was compared for Li. No measured shift was compared for Lu.", "limits": "There is no silicon channel, gate metal or fixed charge, and the layer was put at the interface by hand. The potentials have no explicit long-range electrostatics. PET-MAD's energies favour large dipoles more than r²SCAN's do, so it probably exaggerates differences between layers. The slab's free faces can set its gap. The melt's height is fixed by an assumed volume for each oxide, which the added thickness mostly repeats.", "note": "This is one small glass. Its step scatters from glass to glass by 0.6 to 1.2 V, depending on the layer, so only the mean of many is a prediction. A state's shares are as the DFT code divides it among the atoms, and another division would give other shares.", "zero_of_the_shifts": "The blank only adds HfO₂ to HfO₂, which should shift nothing, yet its vacuum step lies 0.26 ± 0.05 V from that of the stack with no layer, for an unknown cause. So the zero of these shifts is unsure by about that much, and those from the blank were mostly more negative than the measured ones.", "threshold_shift_of_all_cells_V": {"mean": -0.632, "standard_error": 0.084, "cells": 128, "mean_from_the_stack_with_no_layer": -0.367}, "r2SCAN": {"vacuum_step_hafnia_less_silica_eV": -1.548, "slab_gap_eV": 3.199, "highest_filled_state_shares": {"O": 0.87, "Si": 0.01, "Hf": 0.01, "Li": 0.01, "Lu": 0.11}, "lowest_empty_state_shares": {"O": 0.42, "Si": 0.0, "Hf": 0.58, "Li": 0.0, "Lu": 0.0}, "threshold_shift_V": -0.293, "largest_force_left_eV_per_angstrom": 0.074, "dopants": {"Li": {"effective_coordination_number": 2.92, "oxygen_bond_angstrom": 1.987, "share_of_its_oxygens_on_Si": 0.77, "share_of_its_oxygens_on_Hf": 0.23}, "Lu": {"effective_coordination_number": 5.1, "oxygen_bond_angstrom": 2.204, "share_of_its_oxygens_on_Si": 0.7, "share_of_its_oxygens_on_Hf": 0.4}}, "Si_O_Si_bridges": 40, "oxygens_on_one_Si": 16, "O_O_bonds": 0}, "structure_from_the_learned_potentials": {"cell_angstrom": [10.5, 10.5, 28.0], "elements": "O Si O Si O O Si Si O Si O Si O O O O Si O O O O Si Si O O O Si O O O O O Si O O O O Si O O O O Si O O Si Si Si O O O Si O O Si O O O O O O Si Si O O O O O Si Si Si Si O Hf O O Hf O O O Hf Hf O O O Hf O Hf O Hf O O Hf O O O O Hf O O O O O Hf Hf O O Hf Hf O O Hf Hf O Hf O O Hf O O O O O O O O Hf O Hf O Hf O O O O O O Hf O O O Hf Hf Hf Li Lu O O Lu Li O Li O O Lu Lu O Li O O", "tags": "0011100001111100010101111001100101010111011010111111001101100000000000111122222221121211112122221211111121212222222221211112222111221212111121111111111111111111", "positions_angstrom": [[10.264, 2.8, 5.39], [2.263, 7.018, 6.935], [3.718, 3.585, 15.495], [7.592, 0.112, 12.093], [4.0, 6.674, 10.697], [3.798, 2.827, 8.18], [10.419, 5.594, 7.43], [8.931, 3.667, 5.899], [3.517, 6.931, 5.932], [1.114, 6.874, 12.668], [4.274, 4.026, 10.398], [3.978, 2.552, 9.772], [7.855, 4.028, 11.487], [4.796, 9.464, 10.682], [2.628, 7.058, 8.515], [5.298, 7.05, 7.756], [6.586, 6.3, 8.348], [0.56, 8.396, 12.725], [7.691, 7.498, 8.413], [8.926, 6.702, 10.685], [1.378, 5.684, 6.752], [10.335, 9.842, 12.588], [2.796, 0.383, 14.441], [9.055, 2.276, 9.767], [0.451, 0.033, 11.135], [4.754, 1.205, 6.238], [3.985, 2.627, 6.575], [7.186, 10.398, 10.5], [1.929, 1.722, 14.903], [5.816, 10.239, 8.209], [1.142, 0.468, 6.021], [0.176, 0.459, 13.634], [9.658, 3.0, 8.46], [0.843, 3.997, 15.178], [2.437, 2.69, 6.027], [0.034, 6.136, 16.052], [10.167, 6.987, 8.207], [5.026, 5.385, 10.815], [2.698, 1.864, 10.441], [2.62, 3.696, 13.237], [7.506, 3.908, 5.113], [2.052, 8.711, 10.384], [5.652, 10.478, 9.846], [3.308, 9.922, 7.331], [8.764, 9.527, 12.387], [5.055, 7.336, 6.168], [0.701, 9.488, 9.9], [9.065, 7.464, 9.324], [6.267, 5.746, 9.828], [5.252, 1.561, 9.985], [9.658, 8.968, 9.679], [2.304, 3.298, 14.768], [1.452, 8.335, 6.427], [1.031, 9.946, 8.427], [2.585, 7.169, 10.134], [8.264, 1.555, 12.166], [5.306, 8.948, 5.945], [1.512, 6.422, 11.148], [5.504, 5.355, 12.347], [5.923, 6.235, 5.303], [10.247, 4.506, 8.613], [1.723, 9.815, 7.005], [6.281, 4.722, 5.874], [6.855, 5.044, 7.363], [4.933, 3.802, 5.946], [8.547, 2.899, 7.282], [9.44, 5.187, 6.209], [0.447, 2.175, 7.875], [0.943, 2.064, 6.306], [4.836, 10.209, 6.903], [10.27, 5.224, 14.746], [8.874, 2.844, 11.385], [4.56, 7.626, 14.366], [3.715, 10.168, 17.261], [0.569, 6.576, 22.824], [0.563, 9.017, 22.885], [9.318, 2.629, 22.462], [2.314, 6.625, 20.865], [4.064, 6.574, 22.822], [2.315, 1.377, 20.881], [2.314, 7.871, 22.454], [4.245, 4.554, 17.36], [10.357, 3.13, 11.882], [9.315, 9.35, 21.072], [7.112, 7.365, 13.475], [5.817, 2.629, 22.463], [4.198, 2.944, 19.072], [8.091, 9.694, 17.602], [7.291, 9.546, 15.755], [2.956, 7.698, 15.568], [5.812, 6.629, 20.864], [0.5, 6.186, 18.943], [0.568, 5.212, 21.347], [2.315, 4.095, 21.066], [7.566, 9.017, 22.887], [0.566, 3.774, 22.882], [7.589, 0.354, 19.236], [9.315, 7.873, 22.455], [7.574, 3.0, 19.344], [2.238, 8.46, 17.528], [3.312, 5.92, 16.181], [4.482, 5.967, 18.779], [2.274, 4.06, 17.767], [0.67, 8.325, 18.656], [4.065, 10.464, 21.363], [2.427, 1.091, 17.652], [9.318, 6.625, 20.868], [0.389, 4.814, 17.598], [7.567, 10.465, 21.365], [5.817, 4.1, 21.068], [7.567, 1.332, 22.84], [2.316, 2.627, 22.463], [0.565, 10.464, 21.364], [9.319, 4.095, 21.064], [7.569, 5.211, 21.344], [0.569, 1.33, 22.84], [4.064, 9.016, 22.883], [9.163, 2.03, 18.818], [4.067, 1.33, 22.839], [4.249, 0.51, 15.217], [4.663, 8.318, 16.881], [10.408, 5.906, 13.246], [9.094, 0.954, 17.144], [5.817, 9.354, 21.076], [7.569, 3.774, 22.878], [5.816, 1.381, 20.881], [5.815, 7.872, 22.454], [4.227, 9.761, 19.189], [6.245, 0.617, 15.094], [7.109, 2.335, 15.025], [4.065, 5.211, 21.346], [2.314, 9.35, 21.072], [6.941, 8.09, 18.266], [9.316, 1.376, 20.882], [0.519, 10.203, 19.332], [7.564, 6.577, 22.818], [6.004, 5.384, 15.652], [2.265, 2.415, 19.01], [9.66, 8.559, 17.504], [5.661, 0.648, 17.276], [4.065, 3.772, 22.879], [7.448, 3.96, 16.022], [5.983, 1.971, 18.815], [5.171, 7.861, 18.925], [8.661, 0.3, 9.442], [8.094, 5.878, 12.406], [0.362, 3.1, 19.056], [6.4, 10.455, 13.173], [6.428, 7.525, 15.353], [5.551, 8.365, 12.562], [5.995, 3.455, 17.37], [3.264, 10.242, 11.193], [2.284, 6.702, 13.776], [9.076, 3.868, 17.282], [4.234, 5.347, 14.044], [1.547, 2.009, 12.175], [8.714, 4.792, 14.595], [10.495, 0.873, 15.466], [2.903, 0.351, 12.877], [2.265, 9.65, 15.336]]}, "structure_after_r2SCAN": {"cell_angstrom": [10.5, 10.5, 28.0], "elements": "O Si O Si O O Si Si O Si O Si O O O O Si O O O O Si Si O O O Si O O O O O Si O O O O Si O O O O Si O O Si Si Si O O O Si O O Si O O O O O O Si Si O O O O O Si Si Si Si O Hf O O Hf O O O Hf Hf O O O Hf O Hf O Hf O O Hf O O O O Hf O O O O O Hf Hf O O Hf Hf O O Hf Hf O Hf O O Hf O O O O O O O O Hf O Hf O Hf O O O O O O Hf O O O Hf Hf Hf Li Lu O O Lu Li O Li O O Lu Lu O Li O O", "tags": "0011100001111100010101111001100101010111011010111111001101100000000000111122222221121211112122221211111121212222222221211112222111221212111121111111111111111111", "positions_angstrom": [[10.264, 2.8, 5.39], [2.263, 7.018, 6.935], [3.634, 3.755, 15.386], [7.573, 0.134, 12.059], [3.969, 6.662, 10.728], [3.798, 2.827, 8.18], [10.419, 5.594, 7.43], [8.931, 3.667, 5.899], [3.517, 6.931, 5.932], [1.048, 6.91, 12.575], [4.268, 4.026, 10.382], [3.975, 2.554, 9.761], [7.801, 4.029, 11.372], [4.788, 9.46, 10.658], [2.628, 7.058, 8.515], [5.298, 7.05, 7.756], [6.586, 6.3, 8.348], [0.536, 8.44, 12.658], [7.691, 7.498, 8.413], [8.918, 6.695, 10.668], [1.378, 5.684, 6.752], [10.311, 9.886, 12.552], [2.793, 0.493, 14.304], [9.06, 2.257, 9.755], [0.42, 0.069, 11.097], [4.754, 1.205, 6.238], [3.985, 2.627, 6.575], [7.184, 10.406, 10.47], [1.922, 1.847, 14.683], [5.816, 10.239, 8.209], [1.142, 0.468, 6.021], [0.148, 0.483, 13.614], [9.658, 3.0, 8.46], [0.772, 4.067, 15.024], [2.437, 2.69, 6.027], [0.018, 6.23, 15.908], [10.167, 6.987, 8.207], [5.01, 5.382, 10.801], [2.678, 1.867, 10.39], [2.588, 3.839, 13.09], [7.506, 3.908, 5.113], [2.056, 8.732, 10.376], [5.652, 10.482, 9.834], [3.308, 9.922, 7.331], [8.744, 9.562, 12.364], [5.055, 7.336, 6.168], [0.691, 9.493, 9.895], [9.064, 7.465, 9.316], [6.25, 5.766, 9.829], [5.24, 1.558, 9.995], [9.652, 8.966, 9.674], [2.257, 3.431, 14.612], [1.452, 8.335, 6.427], [1.031, 9.946, 8.427], [2.578, 7.188, 10.122], [8.229, 1.582, 12.148], [5.306, 8.948, 5.945], [1.462, 6.438, 11.072], [5.531, 5.34, 12.319], [5.923, 6.235, 5.303], [10.247, 4.506, 8.613], [1.723, 9.815, 7.005], [6.281, 4.722, 5.874], [6.855, 5.044, 7.363], [4.933, 3.802, 5.946], [8.547, 2.899, 7.282], [9.44, 5.187, 6.209], [0.447, 2.175, 7.875], [0.943, 2.064, 6.306], [4.836, 10.209, 6.903], [10.213, 5.298, 14.618], [8.837, 2.858, 11.348], [4.44, 7.768, 14.224], [3.675, 10.344, 17.068], [0.493, 6.83, 22.643], [0.488, 9.272, 22.705], [9.242, 2.884, 22.282], [2.238, 6.879, 20.685], [3.988, 6.829, 22.642], [2.239, 1.632, 20.701], [2.238, 8.125, 22.274], [4.173, 4.711, 17.26], [10.302, 3.17, 11.877], [9.239, 9.604, 20.892], [7.002, 7.491, 13.311], [5.741, 2.884, 22.282], [4.122, 3.099, 18.914], [8.114, 9.77, 17.496], [7.283, 9.65, 15.676], [2.838, 7.815, 15.443], [5.736, 6.883, 20.684], [0.435, 6.261, 18.883], [0.492, 5.467, 21.167], [2.239, 4.35, 20.885], [7.49, 9.272, 22.707], [0.49, 4.029, 22.701], [7.535, 0.52, 19.055], [9.239, 8.128, 22.275], [7.495, 3.148, 19.156], [2.161, 8.543, 17.43], [3.301, 6.092, 16.096], [4.387, 6.122, 18.693], [2.198, 4.233, 17.622], [0.671, 8.455, 18.632], [3.99, 10.719, 21.183], [2.369, 1.26, 17.437], [9.242, 6.88, 20.688], [0.305, 4.946, 17.49], [7.491, 10.72, 21.185], [5.741, 4.355, 20.888], [7.491, 1.587, 22.66], [2.24, 2.882, 22.283], [0.49, 10.719, 21.184], [9.243, 4.35, 20.883], [7.493, 5.466, 21.164], [0.493, 1.585, 22.659], [3.988, 9.27, 22.703], [9.086, 2.178, 18.612], [3.991, 1.584, 22.658], [4.249, 0.686, 15.032], [4.588, 8.487, 16.74], [10.338, 5.961, 13.125], [9.079, 1.033, 16.975], [5.741, 9.608, 20.895], [7.493, 4.029, 22.698], [5.74, 1.636, 20.701], [5.739, 8.126, 22.274], [4.144, 9.957, 19.022], [6.249, 0.738, 15.002], [7.112, 2.448, 14.916], [3.989, 5.466, 21.166], [2.239, 9.605, 20.892], [6.867, 8.246, 18.166], [9.24, 1.631, 20.702], [0.457, 10.397, 19.161], [7.488, 6.832, 22.638], [5.953, 5.544, 15.51], [2.192, 2.56, 18.803], [9.651, 8.588, 17.479], [5.593, 0.808, 17.102], [3.989, 4.027, 22.699], [7.37, 4.099, 15.881], [5.906, 2.129, 18.634], [5.076, 8.047, 18.752], [8.67, 0.288, 9.408], [7.943, 5.89, 12.334], [0.288, 3.222, 18.871], [6.354, 10.503, 13.11], [6.323, 7.686, 15.182], [5.42, 8.544, 12.399], [5.912, 3.605, 17.212], [3.243, 10.314, 11.069], [2.204, 6.741, 13.697], [8.991, 3.987, 17.134], [4.165, 5.484, 13.937], [1.51, 2.063, 12.112], [8.641, 4.922, 14.476], [10.388, 0.989, 15.388], [2.847, 0.352, 12.751], [2.293, 9.815, 15.293]]}, "run_times": ["melt and quench of 2 cells with the learned potential PET-MAD, 64 runs (160 atoms): 1,886 to 5,383 s each on 4 vCPUs (AMD EPYC, Intel Xeon).", "r²SCAN relaxation, 128 runs (160 atoms): 102 to 1,441 s each on 16 vCPUs (AMD EPYC, Intel Xeon).", "HSE06 single point, 4 runs (160 atoms): 375 to 519 s each on 16 vCPUs (AMD EPYC)."]}